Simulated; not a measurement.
{"formula": "Rb2CeSb2O6", "space_group": "C2/m", "property": "refractive index and optical absorption", "method": {"name": "r²SCAN+rVV10 by independent particles, moved to HSE06's gap, without excitons, local fields, phonons or spin–orbit coupling", "program": "dft", "known_error": "In our tests on 54 crystals with direct gaps over 1.2 eV, it missed the refractive index measured below the gap by 3% on average, while Abbe numbers were about a quarter too high, and absorption near the edge was often only half the measured."}, "notes": ["The onsets share the error of HSE06's gap. In our three tests on gaps that end in an empty f level, HSE06 without spin–orbit coupling lay 0 to 1.1 eV above the measured optical gap.", "Coordinates of k are in the reciprocal axes of the conventional cell.", "The remaining notes are on the crystal's structure and ground state.", "The gap in r²SCAN+rVV10 is typically 20 to 30% too narrow, by our tests."], "caution": "Some of these results are doubtful; see the notes after them.", "values": {"refractive_index_at_long_wavelengths": 1.88, "electronic_permittivity": 3.54, "refractive_index_at_589_nm": 1.95, "refractive_index_at_589_nm_by_polarisation": {"along c": 1.86, "along b": 1.98, "perpendicular to the bc plane": 2.01}, "birefringence_at_long_wavelengths": 0.114, "birefringence_at_589_nm": 0.142, "abbe_number": 15, "onset_of_direct_absorption_at_1_per_μm_eV": 3.54, "onset_above_band_gap_eV": 0.24, "onset_of_direct_absorption_at_10_per_μm_eV": 3.67, "direct_absorption_at_589_nm_per_μm": 0, "efficiency_of_an_ideal_solar_cell_0.5_μm_thick_by_direct_absorption_percent": 1.1}, "structure": {"cell": {"a": 10.606, "b": 6.119, "c": 7.372, "beta": 93.78}, "sites": [["Rb", "4i", 0.3252, 0, 0.8282], ["Ce", "2a", 0, 0, 0], ["Sb", "4i", 0.3472, 0, 0.3044], ["O", "4i", 0.1841, 0, 0.1682], ["O", "8j", 0.0798, 0.2643, 0.8298]], "relaxed_in": "r²SCAN+rVV10", "starting_structure": "a calculated one from the Alexandria database"}, "ground_state": {"method": "r²SCAN+rVV10", "program": "dft", "energy_above_hull_meV_per_atom": 69, "magnetic_order": "none"}, "notes_on_the_results": {"notes": ["Every transition is moved up by 1.32 eV, which makes the least direct gap 3.29 eV, as in HSE06. That is also its band gap.", "The transition across r²SCAN+rVV10's least direct gap, at the zone-boundary point k = (0.5, 0.5, −0.5), is forbidden or nearly so: its Kane energy 2|p|²/m is under 0.01 eV. The first transition at that point whose mean Kane energy is 1 eV or more lies 1.92 eV higher.", "The polarisations' onsets lie close together: their spread, from where one reaches 1 per μm to where all do, is 0.06 eV.", "Up to 10 eV, the mean ε₂, smoothed by 0.1 eV, has peaks of 3.0 at 4.1 eV, 3.2 at 5.5 eV and 3.6 at 9.1 eV.", "Local fields, which are strong in a molecule or a molecular ion, would lower the index most along its bonds, and can halve the birefringence. If p, d or f levels of Sb form a band edge, spin–orbit coupling mixes them, which can brighten a weak or forbidden transition, though not one that parity forbids. r²SCAN+rVV10 misplaces the f levels of Ce, so the transitions from or to them are unreliable.", "Spin–orbit coupling, which is left out, narrows the least direct gap by 0.13 eV, and may move the onsets by as much."]}, "run_times": {"this_property": ["HSE06 single point with band energies (11 atoms, 36 k-points, bands at 5 k-points): 98 s on 16 vCPUs (Intel Xeon).", "r²SCAN+rVV10 single point with independent-particle optics (11 atoms, 72 k-points, 36-point k-mesh for the optics, 106 bands, k·p interpolation between the k-points): 53 s on 4 vCPUs (Intel Xeon).", "r²SCAN+rVV10 single point with independent-particle optics (11 atoms, 72 k-points, 1 k-point for the optics, 31 empty bands): 39 s on 4 vCPUs (Intel Xeon).", "Together these used 32 vCPU-minutes."]}}